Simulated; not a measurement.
{"title": "A matched pair for the selective deposition of Ru: Ru(EtCp)₂, with NMe₃ as the inhibitor, on TiN(100) and on Si₃N₄", "precursor": "Ru(EtCp)₂ [bis(ethylcyclopentadienyl)ruthenium]", "inhibitor": "NMe₃ [trimethylamine]", "series": ["Selective deposition: Ru(EtCp)₂ [bis(ethylcyclopentadienyl)ruthenium], after each inhibitor, on two surfaces. The first is bare TiN(100), and the second is amorphous Si₃N₄ with 4.3 NH₂ and 4.3 NH per nm²"], "method": "Plane-wave PAW DFT, on periodic slabs. Learned potentials quenched any glass and proposed the poses and paths, and r²SCAN+rVV10 refined the lowest, so it gives the structures, bond lengths and charges. The other functionals' energies are single points on those structures, with hybrids only where the slab has a gap. A lower pose or path may exist, and only a few sorts of first reaction were searched. On a layer those were up to three sorts at what is left of the surface, and one attack on the inhibitor.", "known_errors": "Such calculations failed our test of whether they predict a measured selectivity. A kinetic rule, which we fixed beforehand, turned their energies into a call of growth on one surface, on the other, or with no selectivity. It was right for 22 of 50 published cases (44%), where always saying “no selectivity” is right for 25. Of the 25 selective cases it got 6 and had 3 backwards, and it called 9 of the other 25 selective. Where all the functionals agreed it was right for 19 of 38. On 24 further cases it got 11, as does that same guess. This tests the slabs, the energies and that rule together, and says nothing of any one energy's accuracy. The simpler comparisons of rates that are given here weren't tested themselves, and neither they nor the methods' agreement should be read as a forecast of whether or where a film grows. Each surface is one small, ideal patch, which is taken to stay as it is. A rate is that of the most reactive site that was found, however scarce, so a face with few such sites can seem as reactive as one with many. Steps, grain boundaries, dirt, later reactions, the precursor's decomposition in the gas and the growth of nuclei are left out, so a ratio of first steps' rates isn't a film's selectivity. This method's transition states missed our check against measurements: r²SCAN+rVV10 put 18 of 19, mostly of small molecules on silicon and metals, lower against the gas than experiments do, and was off by 0.38 eV on average (76% of their mean size, or 3.7 decades in a rate at 250 °C), and rev-vdW-DF2 by 0.30 eV (59%). A second check judged r²SCAN+rVV10's mean errors by pass marks that we fixed beforehand. Its measurements are mostly of small molecules, and its desorptions mostly of weakly bound ones, near 200 K. The 55 free-energy barriers to desorption from metals were 22% off, mostly too high, which passes, but is no better than guessing one value for all (rev-vdW-DF2 was 30% off, mostly too low, and misses). Without Au and Ag r²SCAN+rVV10's error is 32%, which would miss. The 31 on bare oxides and graphite were 18% off, which passes (rev-vdW-DF2 was 29% off, and misses). The 20 prefactors of desorption were 1.5 decades off, mostly too high, which only just passes, but is no better than guessing one value for all. The 16 free-energy barriers to a first reaction on metals were 26% off, mostly too low, which misses (rev-vdW-DF2 was 26% off, mostly too low, and misses). The 14 free-energy barriers to a layer's decomposition on metals were 51% off, mostly too high, which misses, and is no better than guessing one value for all (rev-vdW-DF2 was 50% off, and misses). The worst was four times too high, in a perfect layer that left its fragments no free site, and 3 more layers gave no value. The 10 chances that a precursor reacts at a collision were 4.2 decades off, too high in 8, which misses, and is no better than guessing one value for all (rev-vdW-DF2 was 4.0 decades off, too high in 8, and misses). About half of those references are our estimates from the dose that saturates a face, whereas the calculation is for its best site. The 12 chances that H₂ or CH₄ reacts at a collision with a metal were 1.6 decades off, too high in 12, which passes (rev-vdW-DF2 was 1.0 decades off, too high in 10, and passes). The 43 full layers' densities were 27% off, which misses. On metals the outcome was right for 42 of 43 molecules that react on heating, and 18 of 27 that leave whole, which misses. Another 5 of its slowest cases hadn't ended. No rate was checked for a precursor of Mo, Ru or Hf, on a native oxide, or for any precursor on a layer. The Si₃N₄ slab isn't in its lowest form. The values here count from the slab as it was prepared, unless they say otherwise.", "definitions": "Energies are electronic ones, in eV, with no zero-point term. A binding energy, a top and a reaction energy count from the surface and the molecule apart, and are negative where they lie lower. A reaction's top is its highest saddle, or what stands in for one, and its products may lie higher still. Its barrier is that top above the whole molecule's bound state, as it's given. No barrier was searched between that state and the gas or a path's start, so the desorption barrier is taken as the binding's size. A reaction's values are those of the site where its path was followed, and its product may lie lower at another. A table of the fastest reaction's rates takes each method's own fastest at each temperature. But on a layer each reaction's way in from the gas was followed too, and gives the top where it's the harder step. A star marks what is bound to the surface, and ·H a molecule or ligand that has taken up a hydrogen.", "rates": {"about": "Rates are by transition-state theory, from each named method's energies on r²SCAN+rVV10's structures, with a value for each temperature. The spread is the range of the methods' logarithms. rev-vdW-DF2 and optB88-vdW are close kin, so their agreement shows little. Gases are ideal, with their translation, rigid rotation, symmetry number and spin. Calculated vibrations are r²SCAN+rVV10's harmonic ones, of the whole molecule and of the surface's light atoms that it engages. A small imaginary one counts as real, and any under 50 cm⁻¹ is raised to that. Estimated vibrations come from a rule of ours, which turns a gas's rigid motions into soft vibrations and is fitted to calculated ones, so their prefactors are only typical ones. On 919 calculated states, most of them outside that fit, it misses the free energy's thermal part by 12% on average (about 13-fold in a rate at 280 °C), and by far more with bulky ligands, so it's shifted to match a like calculated state where there is one. Every site is taken to cover 0.2 nm², to match the calculated one, to ignore its neighbours and to trap each molecule that strikes it while it's empty. Desorption follows from that by detailed balance. “At once” marks a constant over kT/h, about 10¹³ s⁻¹, where this theory fails and no spread is given. A reaction's rate is how fast an unreacted site is converted for good, if that were its only reaction. A product can fall back until its by-product leaves, or until a further step uses it up, which is assumed to take a second. Only the time that a site spends unreacted is counted, so a rate can exceed that step's. An H atom that splits off an arriving molecule on a metal is assumed not to return. The rate includes the wait for a molecule, so it can't exceed the collisions, and methods that all reach that limit may still differ on the barrier. Tunnelling, other conformers and a weakly bound molecule's free gliding are left out, so the spread isn't the whole error. These are single steps on an ideal face, and not rates of growth.", "celsius": [150, 250, 350], "pressures_Pa": {"precursor": 10, "inhibitor": 100}}, "surfaces": {"TiN(100)": {"is": "bare TiN(100)", "work_function_eV": {"r²SCAN+rVV10": 2.79}}, "Si₃N₄": {"is": "amorphous Si₃N₄ with 4.3 NH₂ and 4.3 NH per nm²", "note": "This is one patch of 1.2 nm² of one glass, whose sites differ from each other and from other patches'. Its top has tetrahedra that share an edge, which may be unusually reactive.", "slab's_band_edges_from_the_vacuum_eV": {"r²SCAN+rVV10": {"highest_filled": -4.53, "lowest_empty": -0.76}, "HSE06-D3(BJ)": {"highest_filled": -5.15, "lowest_empty": -0.75}}}}, "precursor_on_the_clean_surfaces": {"TiN(100)": {"cell": "1.16 nm², 104 atoms before the gas, 3×3 k-points and 510 eV", "doubts": ["Some of these results are doubtful; see the notes after them."], "whole_molecule": {"held_by": "no bond or hydrogen bond, going by distances", "shortest_distances_Å": {"its C to the face's Ti": 2.78}, "bader_charge_of_the_bound_molecule_e": -0.08, "binding_energy_eV": {"r²SCAN+rVV10": -1.09, "rev-vdW-DF2": -0.86, "optB88-vdW": -1.1, "spread": "0.24 eV (22%)"}, "vibrations": "calculated", "desorption": {"log10_prefactor_per_second_at_250_C": 17.9, "log10_rate_constant_per_second": {"r²SCAN+rVV10": [5.9, 8.2, 9.8], "rev-vdW-DF2": [8.6, 10.4, 11.6], "optB88-vdW": [5.8, 8.2, 9.7], "spread": [2.8, 2.2, 1.9]}}}, "fastest_reaction_by_r²SCAN+rVV10_at_250_C": {"equation": "Ru(EtCp)₂ → C₁₄H₁₇Ru* + H*, by C–H scission, on the face's metal atoms", "doubts": ["Some of these results are doubtful; see the notes after them."], "sort": "scission of one of its C–H bonds on the face's metal atoms", "lengths_at_its_top_Å": {"C–H, parting": 2.07}, "bader_charge_of_the_gas's_atoms_at_its_end_e": -1.14, "barrier_eV": {"r²SCAN+rVV10": 1.41, "rev-vdW-DF2": 1.35, "optB88-vdW": 1.31, "spread": "0.10 eV (7%)"}, "top_eV": {"r²SCAN+rVV10": 0.33, "rev-vdW-DF2": 0.49, "optB88-vdW": 0.21, "spread": "0.28 eV (85%)"}, "reaction_energy_eV": {"r²SCAN+rVV10": -0.68, "rev-vdW-DF2": -0.2, "optB88-vdW": -0.58, "spread": "0.48 eV (71%)"}, "vibrations": "calculated", "log10_prefactor_per_second_at_250_C": 13.2, "notes_on_the_results": {"doubts": ["By r²SCAN+rVV10 at 250 °C its H could return within a second, so its rate holds only if that H is carried off.", "On its path the molecule comes near its periodic image, so the values include that contact.", "Its reaction energy is that of a lower form of the product, to which no way was calculated."]}}, "log10_rate_of_the_fastest_reaction_per_site_per_second": {"r²SCAN+rVV10": [-3.4, -2.9, -2.6], "rev-vdW-DF2": [-5.3, -4.5, -3.9], "optB88-vdW": [-2.0, -1.8, -1.6], "spread": [3.3, 2.7, 2.3]}, "other_reactions": [{"equation": "Ru(EtCp)₂ → C₁₄H₁₇Ru* + H*, by C–H scission, with the H going to the face's N", "doubts": ["Some of these results are doubtful; see the notes after them."], "r²SCAN+rVV10": {"top_eV": -0.11, "reaction_energy_eV": -0.38}, "notes_on_the_results": {"doubts": ["At 250 °C its product mostly falls back.", "On its path the molecule comes near its periodic image, so the values include that contact."]}}, {"equation": "Ru(EtCp)₂ → Ru(EtCp)* + EtCp*", "r²SCAN+rVV10": {"top_eV": 1.11, "reaction_energy_eV": -1.98}}], "notes_on_the_results": {"doubts": ["The program warned of the electronic state or energy of the bound molecule (density in vacuum)."]}}, "Si₃N₄": {"cell": "1.16 nm², 105 atoms before the gas, 1×1 k-points and 510 eV", "doubts": ["Some of these results are doubtful; see the notes after them."], "whole_molecule": {"held_by": "no bond or hydrogen bond, going by distances", "shortest_distances_Å": {"its H to the face's Si": 2.65}, "bader_charge_of_the_bound_molecule_e": -0.01, "binding_energy_eV": {"r²SCAN+rVV10": -0.91, "rev-vdW-DF2": -0.8, "optB88-vdW": -1.08, "HSE06-D3(BJ)": -1.05, "ωB97M-V": -1.04, "spread": "0.28 eV (31%)"}, "vibrations": "calculated", "desorption": {"log10_prefactor_per_second_at_250_C": 17.6, "log10_rate_constant_per_second": {"r²SCAN+rVV10": [8.0, 9.8, 11.0], "rev-vdW-DF2": [9.3, 10.9, 12.0], "optB88-vdW": [6.0, 8.2, 9.7], "HSE06-D3(BJ)": [6.3, 8.5, 9.9], "ωB97M-V": [6.5, 8.6, 10.0], "spread": [3.3, 2.7, 2.3]}}}, "fastest_reaction_by_r²SCAN+rVV10_at_250_C": {"equation": "N–H* + Ru(EtCp)₂ → N–Ru(EtCp)* + EtCpH", "doubts": ["Some of these results are doubtful; see the notes after them."], "sort": "exchange of its EtCp with the face's N–H", "lengths_at_its_top_Å": {"N–H, parting": 1.43, "H–C, forming": 1.29, "Ru–N, forming": 2.11}, "barrier_eV": {"r²SCAN+rVV10": 2.53, "rev-vdW-DF2": 2.42, "optB88-vdW": 2.37, "HSE06-D3(BJ)": 2.73, "ωB97M-V": 3.03, "spread": "0.66 eV (26%)"}, "top_eV": {"r²SCAN+rVV10": 1.61, "rev-vdW-DF2": 1.62, "optB88-vdW": 1.29, "HSE06-D3(BJ)": 1.68, "ωB97M-V": 1.99, "spread": "0.70 eV (43%)"}, "reaction_energy_with_the_by_product_in_the_gas_eV": {"r²SCAN+rVV10": 1.74, "rev-vdW-DF2": 1.67, "optB88-vdW": 1.47, "HSE06-D3(BJ)": 1.69, "ωB97M-V": 1.82, "spread": "0.35 eV (20%)"}, "desorption_barrier_of_the_by_product_eV": {"r²SCAN+rVV10": 0.66, "rev-vdW-DF2": 0.56, "optB88-vdW": 0.74, "HSE06-D3(BJ)": 0.54, "ωB97M-V": 0.48, "spread": "0.26 eV (39%)"}, "vibrations": "calculated", "log10_prefactor_per_second_at_250_C": 12.3, "notes_on_the_results": {"doubts": ["A stretch of its way has no located saddle, and a higher one may lie there.", "A path with a saddle 0.18 eV lower was passed over, for its poorer product or its other stages."]}}, "log10_rate_of_the_fastest_reaction_per_site_per_second": {"r²SCAN+rVV10": [-20.0, -16.4, -14.0], "rev-vdW-DF2": [-20.1, -16.5, -14.1], "optB88-vdW": [-16.2, -13.4, -11.4], "HSE06-D3(BJ)": [-20.8, -17.1, -14.5], "ωB97M-V": [-24.4, -20.1, -17.0], "spread": [8.2, 6.7, 5.6]}, "notes_on_the_results": {"doubts": ["The bound molecule comes within 2.7 Å of its periodic image, so its energy includes that contact."]}}}, "inhibitor_on_the_clean_surfaces": {"TiN(100)": {"cell": "1.16 nm², 104 atoms before the gas, 3×3 k-points and 510 eV", "whole_molecule": {"held_by": "1 bond between its N and the face's Ti", "shortest_distances_Å": {"its N to the face's Ti": 2.45}, "bader_charge_of_the_bound_molecule_e": -0.02, "binding_energy_eV": {"r²SCAN+rVV10": -1.12, "rev-vdW-DF2": -0.97, "optB88-vdW": -1.09, "spread": "0.15 eV (13%)"}, "vibrations": "calculated", "desorption": {"log10_prefactor_per_second_at_250_C": 16.9, "log10_rate_constant_per_second": {"r²SCAN+rVV10": [5.0, 7.3], "rev-vdW-DF2": [6.8, 8.7, 10.0], "optB88-vdW": [5.3, 7.5, 9.0]}}}, "fastest_reaction_by_r²SCAN+rVV10_at_250_C": {"equation": "NMe₃ → C₃H₈N* + H*, by C–H scission, on the face's metal atoms", "doubts": ["Some of these results are doubtful; see the notes after them."], "sort": "scission of one of its C–H bonds on the face's metal atoms", "lengths_at_its_top_Å": {"C–H, parting": 1.71}, "bader_charge_of_the_gas's_atoms_at_its_end_e": -1.03, "barrier_eV": {"r²SCAN+rVV10": 1.9, "rev-vdW-DF2": 1.89, "optB88-vdW": 1.9, "spread": "0.01 eV (1%)"}, "top_eV": {"r²SCAN+rVV10": 0.78, "rev-vdW-DF2": 0.92, "optB88-vdW": 0.81, "spread": "0.14 eV (18%)"}, "vibrations": "calculated", "log10_prefactor_per_second_at_250_C": 12.5, "notes_on_the_results": {"doubts": ["By r²SCAN+rVV10 at 250 °C its H could return within a second, so its rate holds only if that H is carried off."]}}, "other_reactions": [{"equation": "NMe₃ → C₃H₈N* + H*, by C–H scission, with the H going to the face's N", "r²SCAN+rVV10": {"top_eV": 0.36}, "notes_on_the_results": {"doubts": ["At 250 °C its product mostly falls back."]}}]}, "Si₃N₄": {"cell": "1.16 nm², 105 atoms before the gas, 1×1 k-points and 510 eV", "whole_molecule": {"held_by": "1 hydrogen bond between its N and the face's H", "shortest_distances_Å": {"its N to the face's H": 2.1}, "bader_charge_of_the_bound_molecule_e": 0.0, "binding_energy_eV": {"r²SCAN+rVV10": -0.56, "rev-vdW-DF2": -0.52, "optB88-vdW": -0.65, "HSE06-D3(BJ)": -0.62, "ωB97M-V": -0.6, "spread": "0.13 eV (23%)"}, "vibrations": "calculated", "desorption": {"log10_prefactor_per_second_at_250_C": 15.8, "log10_rate_constant_per_second": {"r²SCAN+rVV10": [10.4, 11.4, 12.1], "rev-vdW-DF2": [10.9, 11.9, 12.5], "optB88-vdW": [9.3, 10.6, 11.4], "HSE06-D3(BJ)": [9.8, 10.9, 11.7], "ωB97M-V": [10.0, 11.1, 11.9], "spread": [1.6, 1.3, 1.1]}}}, "fastest_reaction_by_r²SCAN+rVV10_at_250_C": {"equation": "NMe₃ → C₃H₉N*, with new covalent bonds, with further changes of bonds", "doubts": ["Some of these results are doubtful; see the notes after them."], "sort": "a reaction in which the face's N–Si bond parts", "lengths_at_its_top_Å": {"N–Si, parting": 2.61, "N–Si, forming": 2.3}, "bader_charge_of_the_gas's_atoms_at_its_end_e": 0.01, "barrier_eV": {"r²SCAN+rVV10": 1.23, "rev-vdW-DF2": 1.25, "optB88-vdW": 1.24, "HSE06-D3(BJ)": 1.33, "ωB97M-V": 1.24, "spread": "0.10 eV (8%)"}, "top_eV": {"r²SCAN+rVV10": 0.66, "rev-vdW-DF2": 0.73, "optB88-vdW": 0.59, "HSE06-D3(BJ)": 0.71, "ωB97M-V": 0.64, "spread": "0.14 eV (21%)"}, "vibrations": "calculated", "log10_prefactor_per_second_at_250_C": 11.2, "notes_on_the_results": {"doubts": ["By r²SCAN+rVV10 at 250 °C its product mostly falls back, so its rate rests on the assumed further step, and would be higher if that is quicker.", "Bonds other than its own changed too, and the energies include that."]}}}}, "inhibitor_layers": {"TiN(100)": {"form": "a layer of C₃H₈N from NMe₃, held by C–Ti and N–Ti bonds (NMe₃ → C₃H₈N* + ½ H₂)", "doubts": ["Some of these results are doubtful; see the notes after them."], "molecules_in_the_cell": 5, "molecules_per_nm2": 2.8, "height_Å": 4.0, "bonds_to_the_face": {"C–Ti": {"for_each_molecule": 1.0, "mean_Å": 2.23}, "N–Ti": {"for_each_molecule": 1.0, "mean_Å": 2.36}}, "share_of_the_face_hidden_from_above": 0.78, "widest_opening_from_above_Å": 2.3, "widest_opening_with_one_missing_Å": 5.2, "energy_of_adding_the_first_eV": {"r²SCAN+rVV10": -0.42, "rev-vdW-DF2": -0.22, "optB88-vdW": -0.37, "spread": "0.20 eV (48%)"}, "notes_on_the_results": {"doubts": ["By r²SCAN+rVV10 this form wouldn't be taken up in 100 s at 100 Pa and then stay for a second, between 100 and 300 °C, so the layer may not form.", "The program warned of the cell with 1 molecule (density in vacuum).", "The program warned of the cell with 2 molecules (density in vacuum).", "The program warned of the cell with 3 molecules (density in vacuum).", "The program warned of the cell with 4 molecules (density in vacuum).", "The program warned of the cell with 5 molecules (density in vacuum).", "The program warned of the cell with 6 molecules (density in vacuum)."]}}, "Si₃N₄": {"no_layer": "No layer was built, since by r²SCAN+rVV10 the whole molecule leaves within a second even at 100 °C, and no reaction that was found would leave a lasting product within an hour at 1 kPa and up to 400 °C."}}, "precursor_on_a_full_layer": {"TiN(100)": "It wasn't calculated, since this layer isn't shown to stay at any of these temperatures, by any of the methods."}, "precursor_on_a_layer_with_one_molecule_missing": {"TiN(100)": "It wasn't calculated, since this layer isn't shown to stay at any of these temperatures, by any of the methods."}, "comparison": {"about": "These are calculated steps on ideal slabs, and no forecast of whether or where a film grows, even where the methods agree. A rule that we built on such steps called 22 of 50 published cases of selective deposition rightly (44%), where always saying “no selectivity” gets 25. What follows comes from the same states as the rates above. The precursor's uptake is how often an empty site gains it for at least a second. Where the bound molecule stays that long, every collision is assumed to count, less any that a calculated saddle before that state turns back. Otherwise it's the collisions times the chance of its likeliest reaction that leaves its central atom there. It has a range where a product can fall back or carry that atom off, or where the whole molecule, if it ignored its neighbours, would fill most sites but leaves within a second, as the further step that uses that state up takes a second or no time. Where r²SCAN+rVV10 has a by-product leave within that second, its calculated exit is the further step, and gives no range. By our own criterion the inhibitor stays where a lone molecule takes the layer's form within 100 s at 100 Pa, and then can't return to the gas within a second. A form that loses an H to a metal, or an acidic one to a bare metallic nitride's N or a metal's adsorbed O (whose hop to the metal is assumed), stays instead unless it's over 0.2 eV uphill in free energy, with that H adsorbed or gone as H₂ at 0.1 Pa, and always where we lack the H's energy. The layer is then taken to be complete, unless heat removes one of its molecules, or takes one over the top of a scission on a metal (other than a β hydrogen's), within a second, which may only thin it, and the precursor then has no rate. Nor has it where a form that wouldn't last crosses such a top, or loses one of two fragments other than H, sooner than it returns to the gas. Otherwise, where no form stays the surface is taken to be clean, though a few molecules may still break there, and where only another form does, whose layer wasn't calculated, the precursor has no rate. A layer is full by our own cut-off on what a further molecule gains, and a missing molecule's site is as it was before the inhibitor came. Further bonds, cross-links and reactions of a molecule's leftover ligands are left out, and only a few sorts of loss were searched. A form that has given off a by-product is assumed not to return, though on a hydroxylated oxide it might, by taking a neighbouring OH's proton.", "the_inhibitor's_fate": {"TiN(100)": {"r²SCAN+rVV10": ["reacts too slowly to stay", "reacts too slowly to stay", "reacts too slowly to stay"], "rev-vdW-DF2": ["reacts too slowly to stay", "reacts too slowly to stay", "doesn't stay"], "optB88-vdW": ["reacts too slowly to stay", "reacts too slowly to stay", "reacts too slowly to stay"]}, "Si₃N₄": {"r²SCAN+rVV10": ["reacts too slowly to stay", "doesn't stay", "doesn't stay"], "rev-vdW-DF2": ["reacts too slowly to stay", "doesn't stay", "doesn't stay"], "optB88-vdW": ["reacts too slowly to stay", "doesn't stay", "doesn't stay"], "HSE06-D3(BJ)": ["doesn't stay", "doesn't stay", "doesn't stay"], "ωB97M-V": ["doesn't stay", "doesn't stay", "doesn't stay"]}}, "log10_of_the_precursor's_uptake_on_TiN(100)_over_that_on_Si₃N₄": {"without the inhibitor": {"r²SCAN+rVV10": ["16.6 to 21.8", "13.5 to 17.7", "11.4 to 15.0"], "rev-vdW-DF2": ["14.8 to 18.7", "12.1 to 15.2", "10.2 to 12.9"], "optB88-vdW": ["14.2 to 17.1", "11.6 to 13.9", "9.8 to 11.8"], "spread": [4.7, 3.8, 3.2]}}, "at_250_C": {"the inhibitor": "By r²SCAN+rVV10, on TiN(100) the inhibitor reacts too slowly to stay, and on Si₃N₄ it doesn't stay.", "without the inhibitor": "By r²SCAN+rVV10, on TiN(100) the precursor is taken up by reacting (Ru(EtCp)₂ → C₁₄H₁₇Ru* + H*, by C–H scission, on the face's metal atoms), at about 10^-3 s⁻¹, or at about 10^1 s⁻¹ if the product of another path (Ru(EtCp)₂ → C₁₄H₁₇Ru* + H*, by C–H scission, with the H going to the face's N), which can fall back, is used up at once. On TiN(100) that holds only if the H that it loses doesn't return. On Si₃N₄ the precursor is taken up by reacting (N–H* + Ru(EtCp)₂ → N–Ru(EtCp)* + EtCpH), at under 10^-10 s⁻¹. On Si₃N₄ part of that reaction's way has no calculated top, so the rate may be too high. On Si₃N₄ that reaction may have an easier way than the one that is given, so the rate may be too low. Its calculated uptake is at least tenfold faster on TiN(100) by all 3 methods."}}, "run_times": {"about": "Measured hours of all the calculations that this pair draws on, most of which other records share. A card is a GPU.", "programs": ["dft", "dft", "PET-MAD-S 1.6.0", "simple-dftd3 1.7"], "r²SCAN+rVV10": {"core_hours": 927.29, "card_hours": 0.33}, "rev-vdW-DF2": {"core_hours": 65.79}, "optB88-vdW": {"core_hours": 68.72}, "HSE06-D3(BJ)": {"core_hours": 0.15, "card_hours": 0.05}, "ωB97M-V": {"core_hours": 0.39, "card_hours": 0.09}, "searches, and other runs": {"core_hours": 304.6, "card_hours": 0.1}}}